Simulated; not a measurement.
{"formula": "C17H18N2OS", "space_group": "P-1", "property": "spin–orbit splittings at the band edges", "method": {"name": "r²SCAN with spin–orbit coupling", "program": "dft", "known_error": "In our tests on 11 semiconductors with no atom heavier than tellurium, r²SCAN's split-off energies were typically 5% under the measured ones (in Carrier and Wei, arXiv:cond-mat/0403409), while its gaps are usually too narrow, and its spin splittings have had only one test against measurement (Sakano et al., arXiv:1205.3005)."}, "notes": ["The bands, and so the gap, were made self-consistent with spin–orbit coupling, with no atom moved.", "The crystal has an inversion, which with time reversal keeps every level twofold, so no band's spins are split.", "Coordinates of k are in the reciprocal axes of the conventional cell.", "The remaining notes are on the crystal's structure and ground state.", "In a crystal of molecules, the gap in r²SCAN+rVV10 was typically 35 to 45% narrower than by G₀W₀ in our tests."], "caution": "The crystal's structure or ground state is in some doubt; see the notes after the results.", "structure": {"cell": {"a": 7.107, "b": 8.947, "c": 12.67, "alpha": 98.11, "beta": 107.35, "gamma": 96.71}, "sites": [["C", "2i", 0.0091, 0.0642, 0.3262], ["C", "2i", 0.0299, 0.223, 0.3289], ["C", "2i", 0.0805, 0.6875, 0.6214], ["C", "2i", 0.1315, 1.0018, 0.6301], ["C", "2i", 0.1269, 0.4759, 0.8996], ["C", "2i", 0.1614, 0.2943, 0.2715], ["C", "2i", 0.1339, 0.3328, 0.9296], ["C", "2i", 0.1406, -0.0311, 0.2837], ["C", "2i", 0.2203, 0.756, 0.5785], ["C", "2i", 0.2468, 0.9137, 0.5842], ["C", "2i", 0.2711, 0.5377, 0.8575], ["C", "2i", 0.2832, 0.2501, 0.9185], ["C", "2i", 0.2899, 0.0987, 0.956], ["C", "2i", 0.4129, 0.7792, 0.1397], ["C", "2i", 0.418, 0.4542, 0.8434], ["C", "2i", 0.4281, 0.3102, 0.8736], ["C", "2i", 0.4413, 0.5082, 0.3063], ["H", "2i", 0.0101, 0.5391, 0.909], ["H", "2i", 0.0224, 0.2833, 0.963], ["H", "2i", 0.0616, 0.5647, 0.6191], ["H", "2i", 0.1497, 0.124, 0.6311], ["H", "2i", 0.1215, 0.8543, 0.303], ["H", "2i", 0.1081, -0.0413, 0.193], ["H", "2i", 0.1627, 0.0665, 0.9841], ["H", "2i", 0.2706, 0.6497, 0.8342], ["H", "2i", 0.2897, 0.0076, 0.8885], ["H", "2i", 0.2981, 0.021, 0.3223], ["H", "2i", 0.3081, 0.6871, 0.5411], ["H", "2i", 0.3346, 0.3822, 0.151], ["H", "2i", 0.3181, 0.4382, 0.4204], ["H", "2i", 0.3055, 0.7161, 0.17], ["H", "2i", 0.3319, 0.8093, 0.0597], ["H", "2i", 0.3547, 0.969, 0.5507], ["H", "2i", 0.426, 0.1034, 0.0263], ["H", "2i", 0.4791, 0.8867, 0.1996], ["O", "2i", 0.1467, 0.2443, 0.1733], ["N", "2i", 0.297, 0.4211, 0.3357], ["N", "2i", 0.4362, 0.4757, 0.1994], ["S", "2i", 0.3915, 0.3555, 0.595]], "relaxed_in": "r²SCAN+rVV10", "starting_structure": "a measured one from the Crystallography Open Database"}, "values": {"r²SCAN_gap_without_the_coupling_eV": 2.97, "r²SCAN_gap_with_the_coupling_eV": 2.97, "valence_top_at": "Γ", "conduction_bottom_at": "near k = (−0.5, 0.5, 0.46)", "valence_spin_splitting_meV": 0, "valence_spin_splitting_coefficient_α_eV_Å": 0, "conduction_spin_splitting_meV": 0, "conduction_spin_splitting_coefficient_α_eV_Å": 0}, "ground_state": {"method": "r²SCAN+rVV10", "program": "dft", "energy_above_hull_meV_per_atom": 147, "magnetic_order": "none"}, "notes_on_the_results": {"notes": ["Without the coupling, neither edge is a threefold level that lies clear of the other bands, so no split-off energy is given.", "The remaining notes are on the crystal's structure and ground state.", "The crystal's relaxation moved far from the starting structure.", "Its volume ends 7% smaller than in the measured structure from which it began. The calculation leaves out thermal and zero-point expansion."]}, "run_times": {"this_property": ["r²SCAN single point, 2 runs (78 atoms): 6 s (18 k-points) and 58 s (72 k-points) on 16 vCPUs.", "r²SCAN single point with band energies, 2 runs (78 atoms, 18 k-points): 16 s (bands at 14 k-points) and 37 s (bands at 67 k-points) on 16 vCPUs (Intel Xeon).", "r²SCAN+SOC single point with band energies (78 atoms, 18 k-points, with a search for the band edges over many further k-points): 73 s on 16 vCPUs (Intel Xeon).", "Together these used 51 vCPU-minutes."]}}